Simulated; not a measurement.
{"formula": "Cu2SiTe3", "space_group": "Cc", "property": "point defect", "of": {"defect": "Te vacancy", "site": ["Te", "4a", 0.391, 0.4151, 0.1265]}, "method": {"name": "r²SCAN+rVV10 supercell at one k-point, searched from several starting structures in PBEsol, corrected for its size, and set against HSE06's band edges", "program": "VASP 6.6.1, with our DFT code for the band edges and the permittivity, and pydefect 0.10.1 for the correction", "known_error": "Seven anion vacancies' levels were 0.6 eV from measured ones on average; formation energies were 0.5 eV off for Schottky and Frenkel pairs, nearly all in halides, and a like calculation of neutral oxygen vacancies was 0.8 eV off."}, "notes": ["Only the nearest neighbours are listed, so longer bonds may be left out.", "The remaining notes are on the crystal's structure and ground state.", "The ground state's two gaps alone don't show whether spin–orbit coupling has inverted the bands.", "r²SCAN+rVV10 puts Cu's and Ag's filled d levels too high, so such a compound's gap is typically 0.6 to 1.1 eV too narrow, and can close.", "With spin–orbit coupling a gap in r²SCAN+rVV10 is usually too narrow, unless the bands are inverted, so it needn't be nearer the real one than the gap without."], "caution": "Some of these results are doubtful; see the notes after them.", "structure": {"cell": {"a": 7.191, "b": 12.532, "c": 7.208, "beta": 108.97}, "sites": [["Cu", "4a", 0, 0.0851, 0], ["Cu", "4a", 0.0127, 0.2534, 0.5045], ["Si", "4a", 0.0219, 0.415, 0.0201], ["Te", "4a", 0.3799, 0.084, 0.1345], ["Te", "4a", 0.3858, 0.2481, 0.6329], ["Te", "4a", 0.391, 0.4151, 0.1265]], "relaxed_in": "r²SCAN+rVV10", "starting_structure": "a calculated one from the Materials Project"}, "values": {"host_band_gap_eV": 0.87, "stable_charges": [0], "further_charges_may_be_stable": true, "transition_levels": [], "formation_energy_with_fermi_level_at_valence_band_top_eV": {"0": 2.04}, "formation_energy_with_fermi_level_in_mid_gap_eV": 2.04, "growth_for_these_energies": {"favours_the_defect": "most", "chemical_potentials_from_elements_at_0_K_eV": {"Te": -0.15}, "in_equilibrium_with": ["the phases into which the crystal would decompose, in its place", "solid Cu₄Si from our own calculations", "solid Si₂Te₃ from our own calculations", "solid Cu₃SiTe₄ from Alexandria"]}}, "ground_state": {"method": "r²SCAN+rVV10", "program": "our DFT code", "energy_above_hull_meV_per_atom": 21, "magnetic_order": "none"}, "notes_on_the_results": {"notes": ["Charges from +2 to 0 were calculated, in a supercell of 48 atoms whose images lie 11.0 Å apart. There, at one mean-value k-point, away from Γ, VASP relaxed nine defect structures with PBEsol, and then, with r²SCAN+rVV10, the best at each charge that the defect held. A relaxation stops, often at its first step in the second functional, once it is predicted to gain under 4 meV more in the first or 8 meV in the second, and that gain is counted. One that runs out of steps may have up to 50 meV left. The size correction (after Kumagai and Oba) uses a static permittivity of 11.8 to 14.0 by axis, from our DFT code's perturbation theory with r²SCAN. That functional gives this crystal a direct gap of only 0.52 eV, so the permittivity is a rough one, from a coarse k-mesh that avoids the points of high symmetry. Of three sites it is on the one that is lowest at a charge of +2, by 0.15 and 0.17 eV in PBEsol. Its other charges were started only there, and on another site its levels may differ.", "Aligned by the mean electrostatic potential, HSE06's valence-band top lies 0.38 eV below r²SCAN+rVV10's, and its conduction-band bottom 0.09 eV above r²SCAN+rVV10's, whose gap is 0.41 eV with the supercell's settings. These values leave out spin–orbit coupling, which narrows the ground state's gap by 0.15 eV. Unless it is said below, a deep level stays put while those edges move, so its depth changes by that edge's shift.", "The defect seems to be neutral at every Fermi level, with no level in the gap.", "At a charge of 0, one Cu atom nearby moves 1.2 Å towards the site, and then has 1 Si at 2.38 Å, 1 Cu at 2.61 Å and 2 Te at 2.72 Å, while one other Cu atom moves 1.2 Å towards the site.", "These energies put the crystal 21 meV per atom above its competing phases of other formulas, which is within the functional's error, so it is taken as level with them, which narrows the chemical potentials' range or fixes them.", "No run was made at a negative charge, since the search stops where PBEsol shows no level of the defect's own for more electrons, so such a state isn't ruled out.", "With the Fermi level at the conduction-band bottom, Si on Te's site and a distant vacancy of Si together cost 1.8 eV less, so there this vacancy may turn into such a pair. A separate search, for the crystal's doping limits, found this defect lower, with a formation energy at the valence-band top of 3.51 eV at a charge of −2, though perhaps on another site. So a stable charge or a level may be missing or wrong here.", "The remaining notes are on the crystal's structure and ground state.", "Only estimates put some other structures of this formula higher, so one may still be lower. They rest on stored DFT results in our DFT code's r²SCAN, shifted by a fit to the scale of our DFT code's r²SCAN+rVV10. Only the shift depends on structures that a learned potential relaxed."]}, "run_times": {"this_property": ["Our DFT code, r²SCAN single point (12 atoms, 36 k-points): 15 s on 4 vCPUs (Intel Xeon 6975P-C).", "Our DFT code, r²SCAN single point (12 atoms, 135 k-points): 18 s on 16 vCPUs (AMD EPYC).", "Our DFT code, r²SCAN single point with band energies (12 atoms, 80 k-points, bands at 146 k-points): 3 s on one H100 GPU.", "Our DFT code, r²SCAN single point with band energies (12 atoms, 80 k-points, bands at 37 k-points): 42 s on 4 vCPUs (Intel Xeon Platinum 8488C).", "Our DFT code, r²SCAN single point with band energies (12 atoms, 80 k-points, bands at 15 k-points): 9 s on 16 vCPUs (AMD EPYC).", "Our DFT code, HSE06 single point with band energies (12 atoms, 60 k-points, bands at 4 k-points): 4.3 min on 16 vCPUs (AMD EPYC).", "Our DFT code, HSE06 single point (12 atoms, 60 k-points): 3.3 min on 16 vCPUs (AMD EPYC).", "Our DFT code, r²SCAN single point with band energies (12 atoms, 4×4×4 k-mesh, bands at 4 k-points): 17 s on 4 vCPUs (Intel Xeon 6975P-C).", "Our DFT code, r²SCAN DFPT permittivity and Born charges with their ground state (12 atoms, 3×3×3 k-mesh): 14 min on 4 vCPUs (Intel Xeon 6975P-C).", "Our DFT code, r²SCAN DFPT Γ-point phonons with their ground state (12 atoms, 3×3×3 k-mesh): 40 min on 16 vCPUs (Intel Xeon).", "pydefect, finite-size charge corrections, 6 runs: 2 s each on 4 vCPUs, summing to 12 s.", "Its runs, timed or not, include those on the perfect crystal, and any on an element, but not those behind its hull of competing phases."]}}